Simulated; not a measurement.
{"material": "amorphous Ge₅₃Zr₂₆Ti₁₆Pb₅ oxide", "family": "optical oxide films and glasses", "design": {"base": "Ge", "second": "Zr", "second_percent": 26, "third": "Ti", "third_percent": 16, "fourth": "Pb", "fourth_percent": 5}, "nominal_atomic_percent": {"Ge": 17.97, "O": 66.1, "Pb": 1.69, "Ti": 5.42, "Zr": 8.81}, "method": "One cell of this glass, which learned potentials quenched from the melt and DFT then relaxed. One cell's values scatter about the glass's. Springs kept the hot anions from pairing. So fast a quench leaves more disorder than a real glass has, and the composition may really crystallise or unmix. VASP then calculated the cells in r²SCAN+rVV10 at one k-point, without spin. A cell counts as relaxed if no force is over 0.15 eV/Å. A learned potential proposes how the ions follow a strain or a field, and directions in which it slides are pinned. That can leave one cell's modulus a fifth too high. The moduli are Voigt's averages, an upper bound. Neighbours are counted within 1.32 times the cation's usual distance to its three nearest anions, and their means are over the cations. The mean bond length averages each kind of bond's median. The formation energy is from the elements' crystals and molecules, whose runs had their own cutoff and k-meshes, with no correction. The electrons' responses are plain r²SCAN's. The spectrum is of independent electrons on a finer mesh, with the empty bands raised by HSE06's shift. Tauc's line is fitted where α is 30,000 to 200,000 per cm, and no gap is given where it ends well below the cells' lowest transitions. The index is at 633 nm, from ε∞ in a finite field, with that spectrum's dispersion.", "check_against_measurements": {"summary": "Against measurements on dense films and bulk glasses of oxides and oxynitrides, this method's mean error, and its root-mean-square error in a change, were: density 1% low and 5% (45 cases); Young's modulus 18% low and 21% (29 cases); index 1% high and 3% (34 cases); dielectric constant κ 3% low and 37% (76 cases); Tauc gap 13% low and 23% (31 cases, and 1 with no value). Over amorphous materials of all sorts, they were 1% high and 2% for 50 bond lengths, and 1% high and 13% for 53 coordination numbers. No formation energy or thermal conductivity was compared.", "properties": {"density": {"bar": "met", "least_change_taken_as_resolved": "12%"}, "Young's modulus": {"bar": "missed, with an error in a change of 21% (23% among films), against a bar of 11% and 64% for predicting no change", "least_change_taken_as_resolved": "26%"}, "refractive index": {"bar": "missed, with an error in a change of 4.1% among films, against a bar of 3.5% and 19% for predicting no change", "least_change_taken_as_resolved": "7%"}, "dielectric constant κ": {"bar": "missed, with an error in a change of 37% (45% among films), against a bar of 15% and 90% for predicting no change", "least_change_taken_as_resolved": "57%"}, "Tauc gap": {"bar": "missed, with an error in a change of 23%, against a bar of 9% and 39% for predicting no change", "least_change_taken_as_resolved": "26%"}, "mean bond length": {"bar": "missed, with an error in a change of 2.7% among films, against a bar of 2% and 22% for predicting no change", "least_change_taken_as_resolved": "4%"}, "mean coordination number": {"bar": "missed, with an error in a change of 13% (15% among films), against a bar of 10% and 69% for predicting no change", "least_change_taken_as_resolved": "17%"}}}, "atoms_in_the_cell": {"Ge": 18, "O": 67, "Pb": 1, "Ti": 6, "Zr": 9}, "density_g_per_cm3": 4.39, "youngs_modulus_gpa": 81.238, "mean_coordination": 4.941, "mean_bond_length_angstrom": 1.927, "formation_energy_ev_per_atom": -2.489, "bulk_modulus_gpa": 54.201, "shear_modulus_gpa": 32.49, "failures": [], "structure_from_the_learned_potential": {"cubic_cell_side_angstrom": 11.197, "positions_angstrom": {"Ge": [[9.044, 5.297, 2.011], [5.4, 7.496, 1.411], [9.156, 10.276, 10.379], [3.379, 7.172, 5.352], [4.167, 0.682, 4.494], [6.328, 4.145, 9.552], [3.654, 9.729, 0.296], [0.582, 3.002, 0.006], [3.275, 5.613, 2.319], [9.3, 4.151, 4.985], [0.623, 9.507, 0.91], [10.977, 10.56, 6.024], [1.177, 4.959, 6.292], [2.992, 4.797, 10.177], [5.527, 1.538, 0.141], [5.292, 8.654, 7.074], [1.104, 6.807, 8.775], [0.877, 7.728, 3.584]], "O": [[4.562, 2.49, 7.22], [5.777, 4.563, 5.125], [6.072, 7.952, 2.964], [8.247, 2.723, 5.033], [2.182, 8.273, 4.607], [3.993, 6.332, 3.834], [1.247, 1.984, 1.319], [5.903, 7.735, 8.388], [3.034, 0.798, 8.39], [0.298, 9.033, 2.549], [8.745, 4.038, 0.902], [6.29, 7.892, 0.023], [2.906, 1.359, 5.49], [4.506, 11.192, 0.78], [7.825, 7.875, 4.792], [2.109, 10.539, 0.869], [6.89, 3.867, 7.905], [3.398, 9.421, 9.858], [8.171, 0.21, 0.04], [6.823, 9.496, 6.508], [0.264, 6.134, 7.341], [6.781, 2.755, 10.555], [10.306, 2.278, 10.69], [10.433, 4.172, 6.29], [6.68, 1.077, 7.2], [10.731, 10.487, 0.0], [5.605, 0.651, 9.811], [11.12, 2.245, 4.085], [4.59, 4.281, 9.715], [1.524, 6.464, 2.471], [1.239, 10.74, 6.859], [4.0, 2.372, 0.461], [1.093, 8.499, 8.536], [8.745, 6.846, 7.913], [9.777, 9.338, 6.457], [3.468, 8.334, 6.926], [1.827, 3.434, 10.038], [6.41, 10.674, 2.715], [1.671, 3.518, 7.189], [8.87, 1.407, 2.614], [8.284, 5.528, 5.384], [0.278, 4.354, 1.119], [7.531, 5.728, 2.687], [8.961, 10.803, 8.721], [9.881, 0.806, 6.28], [7.337, 5.46, 10.051], [7.92, 11.127, 4.678], [2.526, 5.608, 0.474], [4.868, 5.823, 1.513], [5.249, 7.635, 5.517], [1.108, 4.818, 4.579], [1.07, 8.021, 0.144], [2.745, 5.861, 6.31], [10.088, 6.571, 1.416], [2.828, 3.96, 2.637], [4.699, 10.274, 7.663], [6.548, 1.813, 1.577], [9.947, 4.482, 3.354], [0.096, 5.992, 10.008], [8.822, 8.59, 10.338], [10.876, 10.795, 4.286], [3.306, 0.956, 3.012], [2.664, 6.047, 8.997], [5.656, 1.68, 4.468], [4.681, 10.275, 4.832], [3.87, 8.413, 1.381], [10.777, 7.236, 4.63]], "Pb": [[9.55, 4.771, 8.469]], "Ti": [[0.536, 6.329, 0.611], [5.056, 0.788, 8.162], [2.926, 1.164, 1.338], [2.759, 2.096, 7.108], [9.811, 1.076, 4.283], [7.045, 0.99, 3.236]], "Zr": [[7.411, 7.402, 9.589], [2.574, 9.789, 8.075], [0.876, 3.68, 3.044], [6.5, 6.231, 4.279], [8.547, 2.099, 0.623], [9.325, 7.358, 6.005], [6.516, 9.447, 4.339], [6.346, 3.042, 6.129], [8.188, 10.959, 6.941]]}}, "structure_relaxed_by_dft": {"cubic_cell_side_angstrom": 11.181, "positions_angstrom": {"Ge": [[9.024, 5.29, 1.996], [5.398, 7.477, 1.408], [9.141, 10.257, 10.382], [3.384, 7.147, 5.352], [4.149, 0.654, 4.491], [6.317, 4.147, 9.552], [3.679, 9.718, 0.303], [0.554, 2.994, 11.156], [3.277, 5.591, 2.294], [9.299, 4.141, 4.984], [0.629, 9.495, 0.905], [10.965, 10.545, 6.022], [1.182, 4.952, 6.286], [2.978, 4.786, 10.145], [5.505, 1.497, 0.159], [5.284, 8.665, 7.046], [1.103, 6.82, 8.755], [0.867, 7.695, 3.58]], "O": [[4.559, 2.497, 7.232], [5.764, 4.543, 5.107], [6.078, 7.942, 2.958], [8.242, 2.704, 5.037], [2.162, 8.24, 4.619], [3.986, 6.321, 3.808], [1.207, 1.971, 1.3], [5.913, 7.793, 8.391], [3.028, 0.814, 8.43], [0.305, 9.014, 2.545], [8.728, 4.031, 0.879], [6.294, 7.923, 0.033], [2.923, 1.293, 5.554], [4.522, 11.171, 0.847], [7.814, 7.852, 4.801], [2.118, 10.527, 0.848], [6.893, 3.895, 7.903], [3.469, 9.435, 9.83], [8.127, 0.186, 0.062], [6.822, 9.496, 6.482], [0.278, 6.178, 7.295], [6.762, 2.722, 10.517], [10.264, 2.267, 10.623], [10.427, 4.173, 6.3], [6.677, 1.09, 7.219], [10.715, 10.501, 0.023], [5.586, 0.591, 9.818], [11.106, 2.255, 4.075], [4.577, 4.262, 9.683], [1.503, 6.424, 2.458], [1.24, 10.745, 6.86], [3.963, 2.342, 0.422], [1.088, 8.522, 8.543], [8.736, 6.82, 7.927], [9.758, 9.322, 6.447], [3.458, 8.317, 6.927], [1.816, 3.416, 10.0], [6.463, 10.677, 2.69], [1.66, 3.519, 7.207], [8.849, 1.435, 2.606], [8.262, 5.507, 5.387], [0.259, 4.349, 1.089], [7.503, 5.721, 2.659], [8.932, 10.782, 8.72], [9.885, 0.815, 6.277], [7.315, 5.465, 10.077], [7.924, 11.137, 4.689], [2.52, 5.597, 0.464], [4.88, 5.795, 1.487], [5.245, 7.603, 5.516], [1.097, 4.818, 4.568], [1.09, 8.012, 0.131], [2.78, 5.805, 6.29], [10.076, 6.567, 1.412], [2.824, 3.93, 2.617], [4.67, 10.314, 7.56], [6.52, 1.841, 1.591], [9.925, 4.474, 3.339], [0.101, 5.979, 9.983], [8.859, 8.557, 10.345], [10.85, 10.775, 4.276], [3.251, 0.975, 3.033], [2.663, 6.05, 8.971], [5.634, 1.662, 4.487], [4.682, 10.215, 4.758], [3.862, 8.388, 1.386], [10.731, 7.213, 4.603]], "Pb": [[9.535, 4.732, 8.494]], "Ti": [[0.537, 6.323, 0.607], [5.052, 0.799, 8.166], [2.89, 1.177, 1.344], [2.756, 2.098, 7.143], [9.796, 1.082, 4.271], [7.041, 1.025, 3.239]], "Zr": [[7.413, 7.406, 9.585], [2.58, 9.797, 8.071], [0.87, 3.69, 3.022], [6.487, 6.218, 4.273], [8.512, 2.095, 0.592], [9.314, 7.336, 6.017], [6.54, 9.441, 4.305], [6.334, 3.045, 6.137], [8.178, 10.963, 6.928]]}}, "run_times": ["melt and quench on the learned potential PET-MAD-S 1.6 (with VASP's single points, to correct its pressure), 6 runs (100 to 101 atoms): 8,099 to 10,100 s each on 4 vCPUs (AMD EPYC).", "r²SCAN+rVV10 relaxation in VASP, 6 runs (100 to 101 atoms): 725 to 3,353 s each on 16 vCPUs (AMD EPYC, Intel Xeon).", "r²SCAN response to a field in VASP, 4 runs (100 to 101 atoms): 1,702 to 4,806 s each on 16 vCPUs (AMD EPYC, Intel Xeon).", "r²SCAN+rVV10 force constants in VASP, 4 runs (100 to 101 atoms): 1,201 to 2,328 s each on 16 vCPUs (AMD EPYC, Intel Xeon).", "r²SCAN+rVV10 elastic constants in VASP, 6 runs (100 to 101 atoms): 1,794 to 3,879 s each on 16 vCPUs (AMD EPYC).", "HSE06 levels in VASP, 4 runs (100 to 101 atoms): 204 to 621 s each on 16 vCPUs (AMD EPYC).", "r²SCAN optical spectrum in VASP, 4 runs (100 to 101 atoms): 1,023 to 1,403 s each on 16 vCPUs (AMD EPYC, Intel Xeon)."]}